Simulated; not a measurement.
{"formula": "MnSiO3", "space_group": "P-1", "property": "vacancy", "of": {"defect": "Si vacancy", "site": ["Si", "2i", 0.2412, 0.2878, 0.9342], "ends_as": "Mn on Si's site beside a vacancy of Mn", "charge": 0}, "method": {"name": "r²SCAN+U (U = 1.7 eV on Mn) supercell, relaxed in a fixed cell", "program": "dft"}, "notes": ["It is in a ferrimagnetic supercell of 140 atoms that repeats every 9.7 Å.", "In the compound the chemical potential of Si is at most its element's, and wherever it is lower, the vacancy costs less by as much.", "Only the neutral defect was calculated, though in a crystal with a gap a charged one may cost less.", "An element's sites are numbered in the order in which the structure lists them.", "The remaining notes are on the crystal's structure and ground state.", "In our tests on oxides of divalent Mn or Ni, the gap in r²SCAN with a U was mostly too narrow, by up to 1.8 eV.", "r²SCAN+U can choose the wrong magnetic order, or give one to a crystal that really has none."], "caution": "The crystal's structure or ground state is in some doubt; see the notes after the results.", "values": {"formation_energy_with_its_atom_put_in_its_element_eV": 8.42, "element_as": "Si (space group Fd-3m)", "change_of_net_moment_muB": 2.0}, "structure": {"cell": {"a": 6.73, "b": 7.613, "c": 16.004, "alpha": 91.96, "beta": 96.12, "gamma": 94.8}, "sites": [["Mn", "2i", 0.0429, 0.0678, 0.1047], ["Mn", "2i", 0.0675, 0.5341, 0.606], ["Mn", "2i", 0.1595, 0.6146, 0.8059], ["Mn", "2i", 0.1725, 0.145, 0.3129], ["Mn", "2i", 0.1958, 0.6888, 0.0174], ["Mn", "2i", 0.2631, 0.2395, 0.5081], ["Mn", "2i", 0.3759, 0.8518, 0.2066], ["Si", "2i", 0.1205, 0.2065, 0.7517], ["Si", "2i", 0.2201, 0.8368, 0.4704], ["Si", "2i", 0.2412, 0.2878, 0.9342], ["Si", "2i", 0.3193, 0.9186, 0.663], ["Si", "2i", 0.3234, 0.4541, 0.1899], ["Si", "2i", 0.4227, 0.5413, 0.3807], ["Si", "2i", 0.4924, 0.8201, 0.9119], ["O", "2i", 0.0332, 0.6939, 0.4807], ["O", "2i", 0.0591, 0.1687, 0.9705], ["O", "2i", 0.0692, 0.3985, 0.7234], ["O", "2i", 0.0697, 0.922, 0.2253], ["O", "2i", 0.1379, 0.3059, 0.1933], ["O", "2i", 0.155, 0.7685, 0.6899], ["O", "2i", 0.1681, 0.0188, 0.4286], ["O", "2i", 0.1773, 0.4854, 0.9287], ["O", "2i", 0.2355, 0.1141, 0.6788], ["O", "2i", 0.2497, 0.3871, 0.3947], ["O", "2i", 0.2556, 0.8453, 0.9072], ["O", "2i", 0.2769, 0.6197, 0.1342], ["O", "2i", 0.2837, 0.2207, 0.8386], ["O", "2i", 0.3414, 0.8988, 0.5626], ["O", "2i", 0.3515, 0.0165, 0.1019], ["O", "2i", 0.3547, 0.48, 0.5773], ["O", "2i", 0.3794, 0.738, 0.4178], ["O", "2i", 0.4182, 0.5567, 0.2786], ["O", "2i", 0.448, 0.2651, 0.9958], ["O", "2i", 0.4612, 0.0717, 0.2862], ["O", "2i", 0.4946, 0.6535, 0.8422]], "relaxed_in": "r²SCAN+U (U = 1.7 eV on Mn)", "starting_structure": "a measured one from the Crystallography Open Database"}, "ground_state": {"method": "r²SCAN+U", "program": "dft", "energy_above_hull_meV_per_atom": 0, "magnetic_order": "ferrimagnetic", "kind_of_order_is_decided_in_this_method": false}, "notes_on_the_results": {"notes": ["Of the sites that DFT relaxed, the cheapest is Si3.", "Relaxing moves the nearest atoms: 4 O by between 0.17 Å inwards and 0.57 Å outwards. One Mn atom moves into the empty site and leaves its own, so the defect is an antisite beside a vacancy of Mn. The distances that shorten by 0.4 Å or more, to under 3.6 Å, are 1 Mn–O from 2.32 to 1.89 Å, 1 Mn–O from 3.20 to 1.95 Å, 1 Mn–O from 4.14 to 1.97 Å, 1 Mn–O from 4.34 to 2.02 Å, 1 Mn–O from 2.57 to 2.04 Å, 1 Mn–O from 2.96 to 2.35 Å and 19 more, which may include new bonds.", "The crystal's gap in r²SCAN+U is 3.22 eV, and the vacancy leaves 3.0 empty states in it, about 0.7 eV above the valence band (from 0.4 to 0.9 eV in this cell), and 1.0 empty states in it, about 1.2 eV above the valence band, and 2.0 empty states in it, about 2.8 eV above the valence band. Further empty levels lie down to about 0.3 eV under the conduction band.", "If Si's charge in the crystal is +4, as was assumed, its vacancy leaves four holes. A U can hold them on single atoms, so relaxations were started with them on chosen atoms, and with none chosen. In the lowest, they go mainly to 1 Mn at 3.2 Å, 1 Mn at 3.3 Å, 1 Mn at 3.6 Å and 1 Mn at 3.8 Å from the empty site. The moment within those atoms' spheres is 3.3 to 3.4 μB, against 4.2 to 4.3 in the crystal. Every start ended in that state. No start put a lone hole on a single anion. Other placements may be lower.", "A learned potential (PET-OMat) gave DFT its first guesses. It also pushed the atoms around this vacancy to look for other minima, and the lowest that it reached in that way led DFT to the form that counts. Such a search can miss a still lower one. Three further starting structures for DFT, on one of the sites, had a new bond or two between the vacancy's anions. Those gave no clearly lower form. Also relaxed: another Si3 from a pushed guess, at the same energy (its largest move is Mn's 2.81 Å and its shortest new contact is Mn–O at 1.89 Å); Si7 from its first guess, 0.12 eV higher (its largest move is O's 0.68 Å and its shortest new contact is Mn–O at 1.83 Å); another Si7 from its first guess, 0.13 eV higher (its largest move is O's 0.67 Å and its shortest new contact is Mn–O at 1.84 Å); Si7 from a pushed guess, 0.23 eV higher; another Si7 from a pushed guess, 0.24 eV higher; Si3 from a starting structure with bonded anions, 2.76 eV higher; Si3 from a starting structure with bonded anions, 2.84 eV higher; Si3 from a starting structure with bonded anions, 3.18 eV higher. Further sites were relaxed only with that potential, which puts Si2 and another Si2 higher, though it can misrank them, but can't rule out Si5, another Si5, Si6 and 5 more.", "The remaining notes are on the crystal's structure and ground state.", "The magnetic order is undecided, since the lowest states are too close to rank with confidence."]}, "run_times": {"this_property": ["The learned potential PET-OMat, relaxations of a supercell with a vacancy (139 atoms, 14 defect positions): 7.3 min on 16 vCPUs (Intel Xeon).", "r²SCAN+U relaxation in a fixed cell, 30 runs (4 k-points, spin-polarised): from 3.7 min (139 atoms, 10 steps) to 9.7 min (139 atoms, 19 steps) on 16 vCPUs, summing to 3.1 h.", "r²SCAN+U single point, 2 runs (70 atoms, spin-polarised): 2.2 min (8 k-points) and 3.9 min (24 k-points) on 4 vCPUs (Intel Xeon).", "r²SCAN+U single point, 4 runs (139 atoms, 12 k-points, spin-polarised): 2.6 to 4.5 min each on 16 vCPUs (AMD EPYC), summing to 14 min.", "Together these used 56 vCPU-hours.", "Its runs, timed or not, include those on the perfect crystal, but not any shared ones behind its element's energy."]}}